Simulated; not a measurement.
{"formula": "Y2NiIr", "space_group": "Fm-3m", "property": "plasma frequency and Fermi velocity", "method": {"name": "r²SCAN", "program": "The DFT code and BoltzTraP2 26.3.1", "known_error": "In our tests on 28 metals, its plasma frequencies missed the measured ones by 13% in the median and were mostly too high, most of all in the magnets Fe and FeSn, at 1.7 and 2.6 times the measured."}, "notes": ["BoltzTraP2 interpolated the bands from 220 irreducible k-points. The sums over the Fermi surface are at 300 K, without spin–orbit coupling. The plasma frequency is Drude's, unscreened. All electrons are taken to have one mean free path λ, which isn't calculated. Correlations that make electrons heavier are left out."], "caution": "The crystal's structure or ground state is in some doubt; see the notes after the results.", "structure": {"cell": {"a": 6.792}, "sites": [["Y", "8c", 0.25, 0.25, 0.25], ["Ni", "4a", 0, 0, 0], ["Ir", "4b", 0.5, 0.5, 0.5]], "relaxed_in": "r²SCAN", "starting_structure": "a calculated one from the Materials Project"}, "values": {"plasma_frequency_eV": 5.43, "rms_fermi_velocity_1e5_m_per_s": 6.37, "resistivity_times_mean_free_path_1e-16_ohm_m2": 10.9}, "ground_state": {"method": "r²SCAN", "program": "dft", "energy_above_hull_meV_per_atom": 39, "magnetic_order": "none"}, "notes_on_the_results": {"notes": ["On their own k-mesh, these sums have 0.54 states per eV and atom at the Fermi level.", "The remaining notes are on the crystal's structure and ground state.", "Another structure of this formula, one from OQMD in space group P2_1/m, lies 33 meV per atom below the crystal."]}, "run_times": {"this_property": ["r²SCAN single point with band energies, 5 runs (4 atoms, 8×8×8 k-mesh): from 10 s (bands at 220 k-points) to 16 s (bands at 320 k-points) on 4 vCPUs (Intel Xeon), summing to 68 s.", "BoltzTraP2, band interpolation and Boltzmann transport, 3 runs (4 atoms, 3 bands): from 7 s (104 irreducible k-points) to 8 s (220 irreducible k-points) on 4 vCPUs (AMD EPYC), summing to 23 s.", "Together these used 6.1 vCPU-minutes."]}}